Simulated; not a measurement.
{"material": "amorphous Dy₀.₇Ga₀.₃O₁.₅ on GaN", "family": "amorphous insulators on GaN and silicon carbide", "design": {"channel": "GaN", "host": "Dy", "guest": "Ga", "share": 0.3, "nitrogen": 0}, "what": "one cell of amorphous Dy₀.₇Ga₀.₃O₁.₅", "formula": "Dy28Ga12O60", "method": "Quenched from the melt with the learned potential PET-MAD, which also gave the vibrations, and relaxed with its cell in r²SCAN (our DFT code). The gap with vibrations is from one snapshot, so its difference from the gap at rest is noisy. A gap is at Γ. It passes over one filled level for every 20 anions, and up to as many empty ones that are spread over fewer than ten atoms. The optical permittivity is from r²SCAN in VASP.", "check_against_measurements": {"summary": "Barriers for holes were compared with 18 photoemission values from three groups, mostly of simple oxides on GaN. A change of insulator within one group's values was 0.63 eV off, against 1.03 eV for predicting no change, but among the metal oxides alone it was hardly better than predicting no change. Barriers for electrons failed the same check (1.6 eV off, no better than no change), and oxynitrides, the interface's own dipole and the other properties are unchecked.", "properties": {"barrier for holes": {"bar": "missed, with an error in a change of 0.63 eV, where 0.5 was allowed and predicting no change gives 1.03", "least_change_taken_as_resolved": "0.65 eV"}}, "failed": {"barrier for electrons": "an error in a change of 1.63 eV, against a bar of 0.50 and 1.60 for predicting no change"}}, "caveats": ["The learned potential treated Dy as Y. DFT has Dy with its 4f shell in the core, so the edges leave out any 4f levels.", "The hybrid's gaps of these glasses can miss those of real films by about 2 eV either way. Silica's is 9.9 eV against a measured 8.9 (Afanas'ev and Stesmans, 2000), and MgO's barriers on GaN are 2.3 eV for holes and 0.1 for electrons, against a measured 1.2 and 2.8 (Supardan and colleagues, 2019)."], "caution": "Some of these results are doubtful; see the notes after them.", "quench_ps": 13.8, "partly_crystallised": false, "density_g_cm3": 7.411, "optical_permittivity_zz": 3.647, "gap_ev": {"r2scan": 3.517, "hse06": 4.54, "dielectric_dependent_pbe0": 5.497, "dielectric_dependent_pbe0_with_vibrations": 5.333}, "cations": {"Dy": {"anions_around": 6.607, "median_bond_angstrom": 2.299}, "Ga": {"anions_around": 4.083, "median_bond_angstrom": 1.856}}, "largest_force_left_ev_angstrom": 0.013, "structure_from_learned_potential": {"lattice_angstrom": [[11.346, 0.0, 0.0], [0.0, 11.346, 0.0], [0.0, 0.0, 11.346]], "sites_fractional": [["Dy", 0.7196, 0.3026, 0.2456], ["O", 0.3009, 0.6002, 0.8978], ["O", 0.791, 0.1041, 0.8735], ["Ga", 0.3841, 0.9564, 0.4453], ["Dy", 0.1055, 0.2608, 0.2318], ["Dy", 0.4302, 0.9473, 0.7136], ["Ga", 0.2197, 0.5531, 0.7597], ["Dy", 0.2325, 0.8039, 0.8574], ["O", 0.5639, 0.616, 0.7871], ["O", 0.7002, 0.3114, 0.0332], ["O", 0.2279, 0.7628, 0.0697], ["Dy", 0.3818, 0.7603, 0.1867], ["O", 0.9914, 0.5803, 0.07], ["Ga", 0.656, 0.0694, 0.7779], ["O", 0.5074, 0.0612, 0.4215], ["Dy", 0.9088, 0.6581, 0.9082], ["Dy", 0.1351, 0.982, 0.3534], ["O", 0.034, 0.0886, 0.8151], ["Dy", 0.5934, 0.8656, 0.972], ["Ga", 0.466, 0.602, 0.9149], ["O", 0.0509, 0.251, 0.0387], ["O", 0.0573, 0.8631, 0.4908], ["Ga", 0.9615, 0.522, 0.6819], ["O", 0.0157, 0.6227, 0.5651], ["Ga", 0.74, 0.7852, 0.3728], ["Dy", 0.9806, 0.5645, 0.2708], ["O", 0.4923, 0.4396, 0.9256], ["O", 0.7924, 0.7725, 0.5234], ["Dy", 0.8632, 0.0888, 0.4686], ["Dy", 0.368, 0.2053, 0.3541], ["Dy", 0.4048, 0.2809, 0.7994], ["O", 0.3002, 0.8493, 0.3518], ["Ga", 0.1029, 0.8751, 0.0689], ["O", 0.7069, 0.8715, 0.1372], ["Dy", 0.6023, 0.0062, 0.2499], ["Dy", 0.4708, 0.362, 0.104], ["O", 0.3487, 0.5685, 0.1655], ["Dy", 0.6825, 0.4491, 0.8485], ["O", 0.0416, 0.8059, 0.9297], ["O", 0.1931, 0.3161, 0.4056], ["Dy", 0.2026, 0.7223, 0.5], ["O", 0.7552, 0.1273, 0.6444], ["O", 0.5098, 0.1794, 0.2003], ["O", 0.7686, 0.7931, 0.9061], ["O", 0.5224, 0.6902, 0.0427], ["Ga", 0.9486, 0.7725, 0.5689], ["Dy", 0.6769, 0.6239, 0.1508], ["O", 0.1431, 0.6187, 0.3547], ["O", 0.2492, 0.1923, 0.7177], ["O", 0.8917, 0.3856, 0.2287], ["O", 0.8165, 0.6764, 0.2806], ["O", 0.3719, 0.2377, 0.9749], ["Dy", 0.8738, 0.9611, 0.192], ["O", 0.3739, 0.6086, 0.4569], ["O", 0.464, 0.9279, 0.1353], ["Dy", 0.478, 0.4927, 0.5985], ["Dy", 0.1881, 0.5675, 0.0583], ["O", 0.5993, 0.634, 0.5547], ["O", 0.9832, 0.1031, 0.3166], ["O", 0.7333, 0.2173, 0.4176], ["O", 0.8189, 0.5734, 0.7454], ["O", 0.2709, 0.0665, 0.4802], ["O", 0.9099, 0.8089, 0.7194], ["O", 0.2396, 0.6941, 0.6887], ["O", 0.5791, 0.358, 0.6964], ["O", 0.7504, 0.1158, 0.1624], ["Dy", 0.1604, 0.3018, 0.5864], ["O", 0.125, 0.4485, 0.1982], ["Dy", 0.9036, 0.2206, 0.738], ["Dy", 0.9065, 0.3938, 0.0325], ["O", 0.5104, 0.1264, 0.7138], ["Dy", 0.3614, 0.0822, 0.0781], ["O", 0.6081, 0.4577, 0.2141], ["Dy", 0.2797, 0.4834, 0.3247], ["O", 0.0466, 0.8696, 0.2178], ["O", 0.8549, 0.357, 0.8521], ["O", 0.5745, 0.7682, 0.3292], ["Dy", 0.8989, 0.9324, 0.8599], ["O", 0.5807, 0.0666, 0.9455], ["O", 0.3245, 0.3286, 0.216], ["Ga", 0.4983, 0.7162, 0.4641], ["O", 0.1983, 0.9984, 0.9955], ["O", 0.4144, 0.8556, 0.8752], ["O", 0.2321, 0.9366, 0.7161], ["O", 0.0328, 0.1339, 0.5877], ["Ga", 0.1472, 0.0667, 0.6895], ["O", 0.4369, 0.8432, 0.5503], ["O", 0.9897, 0.371, 0.6361], ["Dy", 0.5935, 0.2148, 0.5516], ["O", 0.2988, 0.4313, 0.6872], ["O", 0.7695, 0.9496, 0.3633], ["Dy", 0.7046, 0.7322, 0.6981], ["O", 0.0661, 0.5436, 0.8162], ["O", 0.768, 0.5475, 0.0001], ["O", 0.6272, 0.9109, 0.7512], ["Ga", 0.0774, 0.1087, 0.9728], ["O", 0.9664, 0.0031, 0.032], ["O", 0.2351, 0.1051, 0.2306], ["Ga", 0.7037, 0.1524, 0.0098], ["O", 0.4584, 0.3354, 0.4763]]}, "structure_after_r2scan": {"lattice_angstrom": [[11.19, -0.136, -0.106], [-0.136, 10.923, -0.544], [-0.106, -0.544, 11.665]], "sites_fractional": [["Dy", 0.7025, 0.3273, 0.2536], ["O", 0.3049, 0.5763, 0.8998], ["O", 0.7833, 0.1059, 0.8733], ["Ga", 0.3881, 0.9663, 0.4446], ["Dy", 0.1114, 0.2453, 0.2261], ["Dy", 0.4147, 0.9591, 0.7247], ["Ga", 0.2257, 0.5233, 0.7591], ["Dy", 0.2323, 0.7797, 0.8589], ["O", 0.5693, 0.6261, 0.8049], ["O", 0.7085, 0.3135, 0.0466], ["O", 0.2261, 0.7476, 0.062], ["Dy", 0.3806, 0.7532, 0.188], ["O", 0.9974, 0.5869, 0.0604], ["Ga", 0.6766, 0.0634, 0.7484], ["O", 0.5105, 0.071, 0.4142], ["Dy", 0.9096, 0.6408, 0.9056], ["Dy", 0.1393, 0.9662, 0.3436], ["O", 0.0411, 0.0868, 0.8237], ["Dy", 0.5951, 0.8495, 0.9626], ["Ga", 0.4705, 0.5879, 0.9212], ["O", 0.0507, 0.2572, 0.0386], ["O", 0.061, 0.8691, 0.4861], ["Ga", 0.974, 0.5202, 0.6719], ["O", 0.0333, 0.6487, 0.5968], ["Ga", 0.7363, 0.8046, 0.3837], ["Dy", 0.9857, 0.6217, 0.2542], ["O", 0.5056, 0.425, 0.9287], ["O", 0.7955, 0.7494, 0.5124], ["Dy", 0.8709, 0.12, 0.4654], ["Dy", 0.3698, 0.2078, 0.3387], ["Dy", 0.413, 0.2726, 0.8015], ["O", 0.3039, 0.8465, 0.3514], ["Ga", 0.1022, 0.8661, 0.0634], ["O", 0.7011, 0.8767, 0.1236], ["Dy", 0.6055, 0.0218, 0.2418], ["Dy", 0.4535, 0.3667, 0.1067], ["O", 0.3353, 0.5516, 0.1625], ["Dy", 0.6855, 0.452, 0.8402], ["O", 0.0385, 0.7987, 0.9173], ["O", 0.1904, 0.3159, 0.4023], ["Dy", 0.2113, 0.7327, 0.5282], ["O", 0.7672, 0.1423, 0.64], ["O", 0.5197, 0.2035, 0.2068], ["O", 0.7737, 0.7873, 0.8896], ["O", 0.5199, 0.6856, 0.0515], ["Ga", 0.95, 0.7891, 0.5661], ["Dy", 0.6841, 0.6235, 0.1599], ["O", 0.1336, 0.6333, 0.374], ["O", 0.2799, 0.129, 0.7123], ["O", 0.8354, 0.4738, 0.2228], ["O", 0.8247, 0.7383, 0.2642], ["O", 0.3632, 0.2274, 0.9682], ["Dy", 0.8712, 0.9478, 0.1977], ["O", 0.3672, 0.6085, 0.455], ["O", 0.4567, 0.9259, 0.1525], ["Dy", 0.453, 0.5064, 0.6084], ["Dy", 0.1829, 0.5367, 0.0482], ["O", 0.5832, 0.6436, 0.5667], ["O", 0.9926, 0.1012, 0.32], ["O", 0.7365, 0.2491, 0.4231], ["O", 0.8256, 0.5688, 0.7304], ["O", 0.2706, 0.0842, 0.4663], ["O", 0.8907, 0.8663, 0.6968], ["O", 0.2921, 0.6461, 0.6841], ["O", 0.568, 0.3722, 0.6932], ["O", 0.7639, 0.126, 0.1698], ["Dy", 0.1855, 0.2532, 0.5699], ["O", 0.0961, 0.4494, 0.2008], ["Dy", 0.9234, 0.2258, 0.7476], ["Dy", 0.8953, 0.3986, 0.0502], ["O", 0.5294, 0.1291, 0.7136], ["Dy", 0.3741, 0.0569, 0.0503], ["O", 0.5825, 0.4735, 0.2223], ["Dy", 0.2559, 0.489, 0.3249], ["O", 0.0434, 0.8399, 0.2056], ["O", 0.8687, 0.3764, 0.8601], ["O", 0.5739, 0.7684, 0.3398], ["Dy", 0.8988, 0.9339, 0.8707], ["O", 0.5714, 0.0533, 0.9857], ["O", 0.3023, 0.3191, 0.2077], ["Ga", 0.4944, 0.7194, 0.4661], ["O", 0.1977, 0.982, 0.9829], ["O", 0.4003, 0.8818, 0.8889], ["O", 0.2097, 0.885, 0.7029], ["O", 0.0388, 0.1173, 0.6002], ["Ga", 0.1379, 0.0325, 0.6964], ["O", 0.4235, 0.8575, 0.5522], ["O", 0.0089, 0.3588, 0.6323], ["Dy", 0.5933, 0.2283, 0.5481], ["O", 0.295, 0.3865, 0.6948], ["O", 0.7654, 0.9714, 0.37], ["Dy", 0.7121, 0.7329, 0.6938], ["O", 0.0759, 0.5485, 0.8117], ["O", 0.7615, 0.5581, 0.9988], ["O", 0.615, 0.907, 0.7498], ["Ga", 0.0871, 0.1054, 0.9788], ["O", 0.9767, 0.0024, 0.0491], ["O", 0.234, 0.084, 0.2176], ["Ga", 0.7046, 0.1474, 0.0204], ["O", 0.4491, 0.3375, 0.4808]]}, "notes_on_the_results": {"known_limit": "Against 12 measured cases on GaN and SiC, ten of this method's conduction edges were within about 0.8 eV, as often high as low. MgO's was about 3 eV too low, and that of an oxide of Al and Ti 1.5 eV too high. So a change in the barrier for electrons between insulators was no better than predicting none. Where our DFT code holds a lanthanide's 4f shell in the core, it uses pslibrary's PAW files with an added f projector. That projector was set by agreement with VASP, so a repeat in VASP isn't wholly independent. "}, "run_times": ["r²SCAN and HSE06 on the channel's crystal in our DFT code (4 atoms): 11 s on 16 vCPUs (Intel Xeon).", "melt, quench and vibrations of the glass with PET-MAD, 6 runs (100 atoms): 1,215 to 1,821 s each on 4 vCPUs (AMD EPYC, Intel Xeon).", "r²SCAN relaxation of the glass in our DFT code, 6 runs (100 atoms): 254 to 564 s each on 16 vCPUs (AMD EPYC, Intel Xeon).", "levels of the glass in our DFT code, once with HSE06 and twice with dielectric-dependent PBE0, 6 runs (100 atoms): 234 to 419 s each on 16 vCPUs (AMD EPYC).", "melt and quench of the insulator on the channel with PET-MAD, 10 runs (287 atoms): 783 to 1,581 s each on 16 vCPUs (AMD EPYC, Intel Xeon).", "r²SCAN relaxation of the stack in our DFT code, 10 runs (377 atoms): 575 to 820 s each on 16 vCPUs (AMD EPYC, Intel Xeon)."]}